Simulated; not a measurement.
{"formula": "C3H8O6P2Zn", "space_group": "P2_1/c", "property": "band gap", "method": {"name": "HSE06, without phonons or spin–orbit coupling, but for the values that name the coupling", "program": "dft"}, "structure": {"cell": {"a": 8.584, "b": 4.99, "c": 19.429, "beta": 114.15}, "sites": [["Zn", "4e", 0.1257, 0.0798, 0.1906], ["H", "4e", 0.1102, 0.1566, 0.5182], ["H", "4e", 0.1246, 0.7039, 0.4657], ["H", "4e", 0.1319, 0.1127, 0.3884], ["H", "4e", 0.3323, 0.1858, 0.5549], ["H", "4e", 0.3477, 0.7086, 0.5091], ["H", "4e", 0.355, 0.1139, 0.4336], ["H", "4e", 0.4632, 0.0249, 0.8615], ["H", "4e", 0.4661, 0.1013, 0.3121], ["C", "4e", 0.2286, 0.0405, 0.5412], ["C", "4e", 0.2354, 0.6625, 0.9834], ["C", "4e", 0.2431, 0.5176, 0.9156], ["P", "4e", 0.2534, 0.7332, 0.8441], ["P", "4e", 0.2502, 0.6086, 0.1286], ["O", "4e", 0.0962, 0.5932, 0.3088], ["O", "4e", 0.1276, 0.6574, 0.6115], ["O", "4e", 0.2379, 0.0989, 0.6825], ["O", "4e", 0.2896, 0.5641, 0.7865], ["O", "4e", 0.4161, 0.5916, 0.3896], ["O", "4e", 0.438, 0.7332, 0.1655]], "relaxed_in": "r²SCAN+rVV10", "starting_structure": "a measured one from the Crystallography Open Database"}, "values": {"band_gap_eV": 7.07, "gap_type": "direct", "valence_top_at": "Γ", "conduction_bottom_at": "Γ", "least_direct_gap_eV": 7.07, "band_gap_with_spin_orbit_eV": 7.07}, "ground_state": {"method": "r²SCAN+rVV10", "program": "dft", "energy_above_hull_meV_per_atom": 41, "band_gap_eV": 5.79, "magnetic_order": "none"}, "notes_on_the_results": {"notes": ["Spin–orbit coupling doesn't change the gap in r²SCAN on this structure, and so is taken not to change HSE06's."], "on_the_method": {"known_error": "In our tests on 19 crystals other than halides to which it gave over 6 eV, HSE06 missed the measured gap, mostly an edge of absorption, by 0.65 eV on average, and was usually too narrow."}}, "run_times": {"this_property": ["HSE06 single point with band energies (80 atoms, 8 k-points, bands at 4 k-points): 33 s on 32 vCPUs (AMD EPYC).", "r²SCAN single point, 2 runs (80 atoms): 13 s (12 k-points) and 25 s (70 k-points) on 16 vCPUs (AMD EPYC).", "r²SCAN single point with band energies, 2 runs (80 atoms, 12 k-points): 17 s (bands at 21 k-points) and 37 s (bands at 53 k-points) on 16 vCPUs (AMD EPYC).", "r²SCAN+SOC single point with band energies (80 atoms, 12 k-points, with a search for the band edges over many further k-points): 48 s on 16 vCPUs (AMD EPYC).", "Together these used 55 vCPU-minutes.", "Of these, the runs added for a study of the band edges with spin–orbit coupling (methods run: r²SCAN, r²SCAN+SOC) used 37 vCPU-minutes.", "A calculation may also rest on runs that weren't added for it."]}}